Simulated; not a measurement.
{"formula": "BaIn2Te2Se2", "space_group": "Cccm", "property": "Raman spectrum", "method": {"name": "harmonic modes at Γ, from force constants by displacements in r²SCAN+rVV10, and Born charges and Raman tensors by perturbation theory in r²SCAN, with Placzek's formula for a powder's areas at 532 nm and 300 K, off resonance", "program": "The DFT code, with our own scripts for the modes, their symmetries and their areas", "known_error": "In our tests on 40 insulators, half of 110 measured Raman lines were met within 1.4%, and nine in ten within 7%; the line of largest area was the one that is measured strongest in 8 of 10 crystals (whose spectra we took from memory), and no efficiency was set against a measured one."}, "notes": ["Strongest means of largest area. Widths aren't calculated, and a narrow line may stand taller.", "Only a few kinds of bond are examined in naming a mode's motion, so it may also stretch others.", "The values leave out spin–orbit coupling.", "The remaining notes are on the crystal's structure and ground state.", "The gap in r²SCAN+rVV10 is typically 20 to 30% too narrow, by our tests.", "With spin–orbit coupling a gap in r²SCAN+rVV10 is usually too narrow, so it needn't be nearer the real one than the gap without."], "caution": "Some of these results are doubtful; see the notes after them.", "values": {"lines_allowed_by_symmetry": 21, "strongest_line_cm-1": 157, "strongest_line_percent_of_area": 40, "strongest_line_efficiency_1e-9_per_cm_per_sr": 7500, "total_efficiency_1e-9_per_cm_per_sr": 19000, "lines": [{"frequency_cm-1": 29, "symmetry": "B3g", "area_percent_of_strongest": null, "kinetic_energy_and_motion": "Te 45%, Ba 44%"}, {"frequency_cm-1": 36, "symmetry": "B2g", "area_percent_of_strongest": null, "kinetic_energy_and_motion": "Te 65%, Ba 22%"}, {"frequency_cm-1": 43, "symmetry": "B3g", "area_percent_of_strongest": null, "kinetic_energy_and_motion": "Te 41%, In 33%, Ba 24%"}, {"frequency_cm-1": 54, "symmetry": "B2g", "area_percent_of_strongest": 55, "kinetic_energy_and_motion": "Te 41%, In 37%, Ba 21%"}, {"frequency_cm-1": 58, "symmetry": "B1g", "area_percent_of_strongest": 11, "kinetic_energy_and_motion": "In 66%, Se 31%"}, {"frequency_cm-1": 63, "symmetry": "Ag", "area_percent_of_strongest": 2, "kinetic_energy_and_motion": "In 70%, Se 30%"}, {"frequency_cm-1": 83, "symmetry": "B1g", "area_percent_of_strongest": "<1", "kinetic_energy_and_motion": "Ba 94%"}, {"frequency_cm-1": 89, "symmetry": "B2g", "area_percent_of_strongest": 1, "kinetic_energy_and_motion": "Se 94%"}, {"frequency_cm-1": 93, "symmetry": "B3g", "area_percent_of_strongest": "<1", "kinetic_energy_and_motion": "Se 93%"}, {"frequency_cm-1": 97, "symmetry": "B3g", "area_percent_of_strongest": "<1", "kinetic_energy_and_motion": "Te 62%, Ba 25%"}, {"frequency_cm-1": 104, "symmetry": "Ag", "area_percent_of_strongest": 15, "kinetic_energy_and_motion": "Te 49%, In 38%"}, {"frequency_cm-1": 105, "symmetry": "B1g", "area_percent_of_strongest": "<1", "kinetic_energy_and_motion": "Te 56%, In 31%"}, {"frequency_cm-1": 116, "symmetry": "B2g", "area_percent_of_strongest": "<1", "kinetic_energy_and_motion": "Ba 46%, Te 35%"}, {"frequency_cm-1": 145, "symmetry": "B3g", "area_percent_of_strongest": "<1", "kinetic_energy_and_motion": "Te 51%, In 48%"}, {"frequency_cm-1": 151, "symmetry": "B2g", "area_percent_of_strongest": 38, "kinetic_energy_and_motion": "Te 57%, In 37%"}, {"frequency_cm-1": 157, "symmetry": "Ag", "area_percent_of_strongest": 100, "kinetic_energy_and_motion": "Se 47%, Te 40%"}, {"frequency_cm-1": 159, "symmetry": "B1g", "area_percent_of_strongest": "<1", "kinetic_energy_and_motion": "Se 54%, Te 32%"}, {"frequency_cm-1": 166, "symmetry": "Ag", "area_percent_of_strongest": 8, "kinetic_energy_and_motion": "Se 64%, In 32%; stretches In–Se"}, {"frequency_cm-1": 167, "symmetry": "B1g", "area_percent_of_strongest": 7, "kinetic_energy_and_motion": "Se 60%, In 32%; stretches In–Se"}, {"frequency_cm-1": 223, "symmetry": "B1g", "area_percent_of_strongest": 4, "kinetic_energy_and_motion": "In 52%, Se 42%; stretches In–Se"}, {"frequency_cm-1": 224, "symmetry": "Ag", "area_percent_of_strongest": 9, "kinetic_energy_and_motion": "In 47%, Se 46%; stretches In–Se"}], "optical_modes_by_where_symmetry_allows_them": {"Raman": "5Ag + 6B1g + 5B2g + 5B3g", "infrared": "3B1u + 6B2u + 6B3u", "neither Raman nor infrared": "3Au"}, "mean_electronic_permittivity": 6.57}, "structure": {"cell": {"a": 7.017, "b": 11.779, "c": 11.765}, "sites": [["Ba", "4a", 0, 0, 0.25], ["In", "8l", 0.009, 0.2682, 0], ["Te", "8k", 0.25, 0.25, 0.3194], ["Se", "8l", 0.2217, 0.081, 0]], "relaxed_in": "r²SCAN+rVV10", "starting_structure": "a calculated one, made by putting other elements into a structure from the Materials Project or the Crystallography Open Database and relaxing it with the learned potential PET-OMat"}, "ground_state": {"method": "r²SCAN+rVV10", "program": "dft", "energy_above_hull_meV_per_atom": 17, "magnetic_order": "none"}, "notes_on_the_results": {"notes": ["Its lines under 50 cm⁻¹ aren't counted among the strongest, in the shares or in the efficiencies. They lie close to the laser's own line, and their areas go nearly as the inverse square of an unsure frequency. As calculated, and in percent of the strongest line above 50 cm⁻¹, those areas are under 1 at 29, 12 at 36 and under 1 at 43 cm⁻¹.", "In the vibration at 157 cm⁻¹, with the largest move of an atom taken as 0.1 Å, the first-order changes of length include +0.02 to +0.08 Å for In–Se (2.59 to 2.66 Å long, and changing most at 2.66), +0.08 Å for In–Te (2.80 Å long), −0.02 Å for Ba–Se (3.46 Å long) and −0.02 Å for Ba–Te (3.52 Å long).", "With a least direct gap of only 1.94 eV in r²SCAN+rVV10, the Raman strengths are rough, and in our test a gap of 1.2 eV gave ZnO the wrong strongest line. They grow fast as a gap narrows, so any error in the gap shows in them, and a laser of 2.33 eV that is near the real gap, or above it, gives other strengths, by resonance.", "A separate calculation of its harmonic spectrum, by frozen waves, found no imaginary mode at its own wavevectors."]}, "run_times": {"this_property": ["r²SCAN+rVV10 finite-difference Γ-point phonons with their ground state (14 atoms, 32 k-points): 69 s on 16 vCPUs (AMD EPYC).", "r²SCAN DFPT permittivity and Born charges with their ground state (14 atoms, 32 k-points, further k-points of its own for the field's response): 63 s on 16 vCPUs (AMD EPYC).", "r²SCAN DFPT Raman tensors and χ⁽²⁾ with their ground state (14 atoms, 32 k-points, 144-point k-mesh for the density and further k-points of its own for the field's response): 7.3 min on 16 vCPUs (Intel Xeon).", "Together these used 2.5 vCPU-hours."]}}